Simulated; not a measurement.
{"formula": "Y3InS6", "space_group": "Cmc2_1", "property": "relaxed structure and formation energy", "method": {"name": "r²SCAN", "program": "dft", "known_error": "On compounds other than oxides and halides in our tests, it missed measured formation enthalpies by 0.06 eV per atom and volumes by 1.6% on average. Its competing phases and elements may have used any of our builds. Put on one zero, their energies agreed within 0.13 meV per atom in nine of ten, but about one magnetic run in fifty ended in another state."}, "notes": ["A learned potential took the relaxation's first steps, and DFT finished it. No distortion of lower symmetry was looked for, except any that an order of spins or orbitals brings, so the crystal may be unstable against one.", "The hull is built from a list of measured and predicted phases of these elements, in the same method. Most of those were relaxed by a learned potential and then loosely by DFT, which in a few left the potential's cell as it was.", "In our tests the cohesive energies of 22 transition metals missed by 0.4 eV per atom on average, and a compound carries its elements' errors in proportion.", "A label such as Y1 counts that element's sites, in the structure's order.", "The formation energy is relative to hcp Y (ferromagnetic in r²SCAN, unlike the real metal; the moments lower that metal by about 40 meV per Y atom), tetragonal In and orthorhombic S₈.", "The gap in r²SCAN is typically 20 to 30% too narrow, by our tests."], "values": {"formation_energy_eV_per_atom": -1.985, "energy_above_hull_meV_per_atom": 13, "cohesive_energy_eV_per_atom": 5.23, "band_gap_eV": 2.43, "gap_is_direct": false, "least_direct_gap_eV": 2.6, "density_g_per_cm3": 4.03, "volume_Å3_per_atom": 23.66, "magnetic_order": "none", "dimensions_of_bonding": 3, "is_polar": true, "nearest_neighbours_Å": {"In–S": 2.43, "Y–S": 2.69}, "neighbours": {"Y1 and Y2": "7 S at 2.69 to 2.97 Å", "In": "4 S (1 at 2.43, 2 at 2.47 and 1 at 2.50 Å) [InS₄ tetrahedron, angles 96 to 122°]", "S1 and S4": "1 In at 2.43 to 2.47 Å and 3 Y at 2.75 to 2.96 Å", "S2": "1 In at 2.50 Å and 4 Y (2 at 2.96 and 2 at 2.97 Å)", "S3": "4 Y at 2.69 to 2.80 Å"}, "shortest_distances_of_other_pairs_Å": {"Y–In": 3.72, "Y–Y": 4.0}, "lowest_mixture_of_other_formulas": [{"formula": "Y2S3", "space_group": "Ia-3", "share_of_atoms": 0.75, "formation_energy_eV_per_atom": -2.408, "structure_is_by_analogy": true}, {"formula": "In2S3", "space_group": "I4_1/amd", "share_of_atoms": 0.25, "formation_energy_eV_per_atom": -0.767, "structure_is_from": "the Materials Project"}], "energy_above_that_mixture_meV_per_atom": 13}, "structure": {"cell": {"a": 10.72, "b": 13.388, "c": 6.594}, "sites": [["Y", "4a", 0, 0.096, 0], ["Y", "8b", 0.1865, 0.4009, 0.0863], ["In", "4a", 0, 0.2986, 0.6129], ["S", "4a", 0, 0.2806, 0.2464], ["S", "4a", 0, 0.466, 0.7821], ["S", "8b", 0.1627, 0.031, 0.2912], ["S", "8b", 0.1719, 0.2279, 0.8167]], "relaxed_in": "r²SCAN", "before_relaxation": {"source": "a calculated one from the Alexandria database", "space_group": "Cmc2_1", "cell": {"a": 10.742, "b": 13.45, "c": 6.62}, "sites": [["Y", "4a", 0, 0.0957, 0], ["Y", "8b", 0.1866, 0.4013, 0.0878], ["In", "4a", 0, 0.2987, 0.6139], ["S", "4a", 0, 0.2805, 0.2457], ["S", "4a", 0, 0.4668, 0.7834], ["S", "8b", 0.1625, 0.0306, 0.2921], ["S", "8b", 0.1724, 0.2279, 0.8192]]}}, "notes_on_the_results": {"notes": ["Through its 7 S, Y1 shares edges with 8 Y and 1 In, and corners with 2 Y and 1 In. Through its 7 S, Y2 shares a face with 1 Y, edges with 5 Y and 1 In, and corners with 5 Y and 3 In. Through its 4 S, In shares edges with 3 Y, and corners with 7 Y.", "The Y₂S₃ in the mixture lies 9 meV per atom below a measured form, which is in space group P2_1/m (COD 4030479).", "Another structure of this formula, one from the Materials Project in space group Pnnm, lies 2 meV per atom below the crystal, which counts as a tie, and its volume is about 10% smaller.", "The relaxed crystal is itself among the listed phases, one built by analogy with a form of Y₃GaS₆.", "No moments survive from a start with parallel spins.", "The band gap is indirect, from the zone-boundary point k = (0, 1, 0) to a point near k = (0.25, 0, 0.41). The least direct gap lies at the zone-boundary point k = (0, 1, 0). Here k is in the reciprocal axes of the conventional cell."]}, "run_times": {"relaxation_and_ground_state": ["The learned potential PET-MAD, first guess at the structure, which DFT may not use (20 atoms): 14 s on 4 vCPUs (AMD EPYC).", "r²SCAN single point, 2 runs (20 atoms): 28 s (24 k-points, spin-polarised) and 31 s (90 k-points) on 4 vCPUs (AMD EPYC).", "r²SCAN relaxation (20 atoms, 24 k-points, 6 steps): 10 s on 16 vCPUs (AMD EPYC).", "r²SCAN single point with band energies, 2 runs (20 atoms, 24 k-points): 11 s (bands at 20 k-points) and 16 s (bands at 50 k-points) on 16 vCPUs (AMD EPYC).", "r²SCAN single point with band energies, 3 runs (20 atoms, 24 k-points): from 17 s (bands at 7 k-points) to 19 s (bands at 10 k-points) on 4 vCPUs (AMD EPYC), summing to 54 s.", "Together these used 18 vCPU-minutes."]}}